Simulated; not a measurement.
{"formula": "K2PbCeS4", "space_group": "P2/m", "property": "Bader charges", "method": {"name": "r²SCAN+rVV10, with Bader's analysis of the density", "program": "our DFT code", "known_error": "In our tests on over 100 crystals, our DFT code's and VASP's mean charges of an element differed by 0.01 e in the median, and by about 0.3 e at most, in perchlorates, where our DFT code's match a calculation with all the electrons."}, "notes": ["A Bader charge is not an oxidation state: in a salt it's usually smaller, and in an alloy it also counts how the atoms share the space.", "Our own script averages the atoms' charges, and gives any maximum of the density on a bond between two like atoms of a non-metal or metalloid to those atoms.", "The values leave out spin–orbit coupling.", "The remaining notes are on the crystal's structure and ground state.", "r²SCAN leaves the 4f electron of trivalent Ce at the Fermi level, which can make an insulator a metal. A partly filled 4f shell has several states in r²SCAN, and a calculation can end in one that is up to 0.1 eV per atom above the lowest.", "Without spin–orbit coupling, the gap in r²SCAN+rVV10 of a compound of Pb, Bi or Po can be far wider than the real one, as it is in PbTe and Bi₂Te₃.", "With spin–orbit coupling a gap in r²SCAN+rVV10 is usually too narrow, so it needn't be nearer the real one than the gap without."], "caution": "The crystal's structure or ground state is in some doubt; see the notes after the results.", "structure": {"cell": {"a": 7.295, "b": 4.18, "c": 7.574, "beta": 108.12}, "sites": [["K", "1a", 0, 0, 0], ["K", "1e", 0.5, 0.5, 0], ["Pb", "1f", 0, 0.5, 0.5], ["Ce", "1g", 0.5, 0, 0.5], ["S", "2m", 0.2623, 0, 0.7106], ["S", "2n", 0.2815, 0.5, 0.2936]], "relaxed_in": "r²SCAN+rVV10", "starting_structure": "a calculated one from the Alexandria database"}, "values": {"mean_charges_e": {"K": 0.81, "Pb": 1.06, "Ce": 1.96, "S": -1.16}, "mean_basin_volumes_Å3": {"K": 21.3, "Pb": 24.7, "Ce": 19.0, "S": 33.3}}, "ground_state": {"method": "r²SCAN+rVV10", "program": "our DFT code", "energy_above_hull_meV_per_atom": 0, "magnetic_order": "none"}, "notes_on_the_results": {"notes": ["The remaining notes are on the crystal's structure and ground state.", "Its Ce comes out tetravalent, with no moment, which is doubtful in a compound without N, O, F or Cl: in our tests Ce was trivalent in all 30 such compounds that had a gap and a measured structure, though most of their formulas ask for that. So the real crystal, if it exists, may have moments on Ce, and then a narrower gap or none, whatever the method's usual error."]}, "run_times": {"this_property": ["Our DFT code, r²SCAN+rVV10 single point with Bader charges (8 atoms, 168 k-points): 64 s on 4 vCPUs (Intel Xeon)."]}}